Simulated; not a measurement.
{"formula": "CaCuGa", "space_group": "Pnma", "property": "electric field gradients and quadrupole couplings", "method": {"name": "r²SCAN", "program": "dft", "known_error": "In our tests on 74 crystals, 83 quadrupole couplings of various elements lay typically 10% from the measured ones, and within 25% four times in five, though small ones can be far off."}, "notes": ["The gradients are for atoms at rest. Vzz is the tensor's principal value of largest size. A coupling is the size of eQVzz/h, for the isotope's tabulated quadrupole moment Q (Stone, IAEA, INDC(NDS)-0833, 2021)."], "caution": "Some of these results are doubtful; see the notes after them.", "structure": {"cell": {"a": 7.184, "b": 4.431, "c": 7.284}, "sites": [["Ca", "4c", 0.0102, 0.25, 0.1925], ["Cu", "4c", 0.3114, 0.25, 0.9078], ["Ga", "4c", 0.1763, 0.25, 0.5831]], "relaxed_in": "r²SCAN", "starting_structure": "a calculated one from the Open Quantum Materials Database"}, "values": {"sites": {"Ca": {"Vzz_1e21_V_per_m2": 1.18, "asymmetry": 0.34, "isotope": "43Ca", "quadrupole_coupling_size_MHz": 1.16, "highest_NQR_line_MHz": 0.246}, "Cu": {"Vzz_1e21_V_per_m2": 2.88, "asymmetry": 0.47, "Vzz_axis": "at 75° to its shortest bond (to Ga)", "isotope": "63Cu", "quadrupole_coupling_size_MHz": 15.3, "highest_NQR_line_MHz": 7.93}, "Ga": {"Vzz_1e21_V_per_m2": 3.59, "asymmetry": 0.12, "isotope": "69Ga", "quadrupole_coupling_size_MHz": 14.8, "highest_NQR_line_MHz": 7.44}}}, "ground_state": {"method": "r²SCAN", "program": "dft", "energy_above_hull_meV_per_atom": 0, "magnetic_order": "none"}, "notes_on_the_results": {"notes": ["By Löwdin's projections, Cu's d orbitals hold 9.71 electrons, and dxy + dx²−y² − (dxz + dyz)/2 − dz² is −0.01, with z along the axis of Vzz. These counts move charge from anions to cations, so they compare only between sites with like neighbours, and to about 0.03 electron. A positive imbalance makes Vzz more positive, but uneven p orbitals, which aren't counted, often outweigh it.", "At Ca and Ga, a coarser mesh of k-points may change the gradient by up to a quarter, or by 0.04 × 10²¹ V/m² where it is small."]}, "run_times": {"this_property": ["r²SCAN single point with electric field gradients, 2 runs (12 atoms): 11 s (840 k-points) and 14 s (400 k-points) on 16 vCPUs (AMD EPYC).", "r²SCAN single point (12 atoms, 400 k-points): 18 s on 16 vCPUs (AMD EPYC).", "Together these used 11 vCPU-minutes."]}}